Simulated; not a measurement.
{"film": "Pt", "face": "Pt(111)", "precursor": "Pt(acac)2", "co_reactants": ["O2", "CH3OH"], "abbreviations": {"Hacac": "acetylacetone (enol), C5H8O2", "acac": "acetylacetonate, C5H7O2"}, "about": "A calculated cycle of thermal atomic layer deposition (ALD), in growth on one face of the film itself, so it says nothing of nucleation on another material. Its values are calculated, and use a measurement only where they say so. The precursor and the process may never have been tried, and volatility wasn't calculated. * marks an adsorbed species, (g) a gas and (s) a solid. Formulas show which atoms are joined, and no multiple bonds.", "caveat": "In rev-vdW-DF2's tests of this slab with Cl, CO and an adatom, a finer k-mesh than the energies' moved an energy of adsorption by up to 0.02 eV (1.5%), a wider cell (where the site was the same) by 0.03 eV (1.7%), and more held layers by 0.04 eV (2.7%), where the percentages are of those energies' mean size.", "series": ["Thermal ALD on Pt(111) with O2 and then CH3OH, in which the metal's precursor changes", "Thermal ALD on Pt(111) from Pt(acac)2, in which the co-reactant changes", "Thermal ALD from Pt(acac)2 and O2 and then CH3OH, in which the film or its face changes"], "conditions": "Pt(acac)2 at 10 Pa for 2 s, then O2 at 100 Pa for 10 s, then CH3OH at 100 Pa for 10 s, each followed by 5 s in vacuum.", "method": {"slab": "The slab was cut from the crystal at rev-vdW-DF2's lattice (a = 3.954 Å), and is 6.8 Å thick, with its lowest 50% of atoms held.", "dft": "Plane-wave PAW DFT in our DFT code. Each adsorbed fragment and each step was calculated alone on a slab about 11 to 14 Å wide. Learned potentials proposed poses and paths, and rev-vdW-DF2 gave the structures and the adsorbates' harmonic vibrations. r²SCAN+rVV10, optB88-vdW and RPBE are single points on those. optB88-vdW is close kin to rev-vdW-DF2, so their agreement shows little. RPBE has no dispersion, and can leave a molecule unbound on those structures, which acts as a false barrier to its landing, so its kinetics means little for bulky precursors.", "network": "The steps were listed by rule: the loss of each ligand, the scissions of small fragments, chosen transfers of H and of ligands, and the ways to volatile products. A step outside that list may be faster. A metal complex or silane that any of our cycles doses is taken only in the pose in which it lands, even where a step makes it on the face. Some have a form that is lower by 0.2 to about 2 eV, so such a step can be far too slow. A larger ligand breaks down only by the one or two routes that a rough search with the learned potential PET-MAD found easiest, and takes H in one order. That choice matters: for one Ru precursor, adding other cycles' carbon fragments cut the growth 7 to 600 times, and the precursor's own deposition thousands of times.", "rates": "Harmonic transition-state theory, on the adsorbates' own modes less a saddle's lowest, with those under 50 cm⁻¹ raised to that, and ideal gases with their full entropy. There's no tunnelling, and equivalent paths count once. Diffusion and a molecule's landing in its adsorbed state are assumed to have no barrier. An atom joins or leaves a solid, with no barrier, as a bare adatom. On a flat face a lone one usually lies well above the solid, so the last ligand may leave more easily at a real step or island. A metal atom can also do so with one of the face's O, as at a kink, and in a further run with one halogen. Either can give etching, which may or may not be real. Where DFT's layers of a compound film's own elements, or of Al or Zn, gather into islands, atoms also pass straight between those and the solids, which can speed etching as well as growth, though a step's values are a lone adatom's. Other atoms first have to leave theirs.", "simulation": "Our own mean-field rate equations, with 15 sites a nm² and nothing fitted to measurements, ran from the clean face for up to 100 cycles. Residues can go on building up for thousands, so even a growth that isn't marked as still changing may later fall, or stop. By-products never return, one with a metal, Si or B but no C or H leaves no faster than its vapour pressure in that functional allows (where it isn't also a reactant, and the calculated solids and 100 Pa of O2 can make it up; RPBE's is often many powers of ten above the others', and can give false etching), and the face keeps its structure. In a cycle, residues stay on top and block the face, and a solid that their chemical potentials favour is only noted. The precursor was also run by itself, on the steps that all its cycles on this face share, and once more with its metal's carbides, nitrides, oxides and phosphides free to grow and one atomic layer of the film within reach. Any carbon of its own can also become graphite, with no barrier, in a third such run, and in no other. In those three its own O, and its N except on a nitride, are crowded as its other fragments are. No other solid has a surface of its own, so the model can miss the growth of an oxide that ends a real window. The cycles ended sooner only where they repeated exactly, or were very slow to integrate. Any others are marked as still changing if their deposit varied by over 5% plus 0.005 atoms a nm² in the last 30, unless they swing. A swing's mean can depend on the time steps. Bare foreign adatoms that are under 1e-20 a site name no solid, unless the face also holds islands of them, or bare carbon chains.", "crowding": "A fragment's binding weakens as in DFT's layers of it, or of one with the same two or more atoms other than H, and steeply beyond the densest, which a small cell can make too sharp for a large ligand. Any other, and NH3, is raised by the layer's spreading pressure times its van der Waals footprint, and if it's volatile by at most its binding. Any attraction in DFT's layers is left out, unless single atoms gather into islands. A gas with a calculated vapour pressure counts as volatile above 1e-4 Pa, a sharp switch that can itself start or stop the growth. Only this cycle's own layers lend their curves, so another cycle on this face may crowd the same fragment differently. A molecule that may lie on top of the layer takes almost no room, so one that evaporates slowly can pile up past a layer. A metal complex's saddle is raised as its reactants are, and any other by the mean of its two sides. There are no hydrogen bonds between unlike species, so NH3 and H2O are hindered too much. In 5678 of our rev-vdW-DF2 calculations of a fragment or a saddle in a layer of another, made after this rule was chosen, the mean rise was 0.52 eV, and 0.80 eV by this rule, whose mean error was 0.50 eV (77% of the rises' mean size). 40% of those layers were of O, CO, Cl or F, and 75% on pure metals. A full layer can jam, since a step's products need their whole size in it, which can give a false lack of growth. Growth can be very sensitive to those sizes: making one residue 7% smaller cut one cycle's a hundredfold, and giving fragments that differ only in H their own sizes, in place of one, moved some onsets by over 200 K, in several functionals alike. The model also assumes that H crowds only H, that bare metal atoms crowd only each other, that a co-reactant's own O, N, halogen, Si, B, Al or Zn species crowd only each other (but for O beside a halide or oxide precursor), and that all the rest crowd each other. In DFT's layers those groups do crowd each other. The assumption stands in for a real layer's defects and for reactions on top of it, so the groups' amounts can add up to more than a real face holds. One further run has a single group. Where a layer was calculated in two cells, and its lone fragment binds more strongly in the wider one than in the narrower, that gain is left out, as is any smaller repulsion."}, "checks_against_measurements": ["This model missed our pass mark against published processes (70% of each outcome right, and temperatures within 50 K, better than guessing their median and 75% in order). So did an earlier version, whose cases guided its changes. It ran at its own doses, on flat faces, and is fitted to no case, but wasn't built blind to any. Growth counted, self-limited or not, at any temperature that the paper tried, unless one foreign solid stayed favoured. The figures are rev-vdW-DF2's. Its new cases are too few for a pass. Of 6 processes that grew the metal, it grew it in 3, but all of those are just old cases with one more dose. In 6 that grew an oxide or a nitride, it grew no metal, but nothing else either. For 7 precursors, its temperatures of decomposition were a mean 219 K from the published ones (42% of the absolute temperature; +162 K with its sign), or 120 K (23%; +40 K) if their carbon can become graphite, against 85 K for guessing their median. Many of the published ones are only upper bounds, and one is disputed. On the old cases, which are no test of the changes, it grew the metal in 19 of the 24 that did (RPBE in 4, and rev-vdW-DF2 in 2 if every adsorbate crowds every other), and wrongly in 3 of the 11 that didn't. It was off by 78 K (16%; +58 K) in 18 lowest reported temperatures of growth, against 47 K for guessing, and by 267 K (50%; +255 K) in 8 of decomposition, or 126 K (24%; +37 K) with graphite, against 86 K. Temperatures outside 50 to 650 °C count as those ends, and without graphite 9 of the 15 precursors didn't decompose below 650 °C. Most of the processes that grew the metal burn the ligands of Ru, Rh or Ir, and none confirms the model's growth from a chloride, or of a silicide or an aluminide.", "The model also missed our pass mark on published processes for Co, Cu, Ni, Pt, W and four nitrides, with no silicide or aluminide among them. They were listed beforehand, but the model was then changed after runs on closely related cycles, and a few weren't calculated. In rev-vdW-DF2 it grew the metal in 13 of 15 that did (7 if every adsorbate crowds every other, and 4 in RPBE), though two of those were only a Cu precursor's own decomposition. The count stayed at 13 until more of nitrogen's steps were added, which made it 14, but that came after these results had been seen, so the gain is no test. It grew the metal in just 2 of 12 more that had been set aside as poorer tests. It grew a conducting nitride in 2 of 10 that did, and only from 450 °C. Of 28 that gave an oxide, another nitride or nothing, it wrongly grew the conductor in 11 (4 with that crowding), and nothing in 14. With O₂ or O₃ as the only co-reactant, all 12 processes of Co, Cu, Ni and W really gave oxides, but it gave the metal in 7. It was off by a mean 122 K (23% of the absolute temperature; +89 K with its sign) in 11 lowest reported temperatures of growth, most of all on the nitrides, against 79 K for guessing their median. In 11 temperatures of decomposition, many only bounds and none on Cu or Ni, it was off by 264 K (51%; +264 K), or 135 K (26%; +84 K) with graphite, against 66 K. Those figures count as 650 °C the 2 that didn't grow below that, and the 7 that didn't decompose (1 with graphite).", "Against the tabulated enthalpies of 26 whole reactions of 12 precursors (halides, carbonyls and RuO₄), for each molecule of precursor, the mean absolute error was 1.57 eV (47% of the mean size) in rev-vdW-DF2, 1.59 (47%) in r²SCAN+rVV10, 1.94 (57%) in optB88-vdW and 1.76 (52%) in RPBE. Every one was too far uphill in every method, so the methods' spread doesn't show this error. VASP repeated three of them in all but RPBE, and was a further 0.05 to 0.36 eV uphill (2% to 13% of the error). In rev-vdW-DF2, 93 differences between them of over 0.3 eV (5.1 on average) were 15% off, and 95% had the right sign. So rev-vdW-DF2 missed our pass mark (0.5 eV and 15%). For 3 that burn two precursors' ligands, the mean absolute error was 5.53 eV (8.9% of the mean size) in rev-vdW-DF2, 4.46 (7.1%) in r²SCAN+rVV10, 5.67 (9.1%) in optB88-vdW and 4.88 (7.8%) in RPBE. So rev-vdW-DF2 missed our pass mark (the same).", "Against 15 barriers of small molecules on Ru, Rh, Ir and NiAl, derived from measurements (three are those of functionals that match molecular beams, one of them RPBE), the mean absolute error was 0.41 eV (46% of the mean size) in rev-vdW-DF2, 0.50 (55%) in r²SCAN+rVV10, 0.35 (39%) in optB88-vdW and 0.16 (18%) in RPBE. On average rev-vdW-DF2 put the 7 from the gas 0.56 eV (77%) too low, the 5 splittings on the surface 0.29 eV (31%) too low and the 3 recombinations 0.28 eV (22%) too high. In rev-vdW-DF2, 29 differences between them of over 0.2 eV (0.87 on average) were 58% off, and 86% had the right sign. So rev-vdW-DF2 missed our pass mark (0.2 eV and 25%, with differences under 50% off and 85% right in sign). RPBE met it. Trends between faces are barely tested. No measured case had a halogen, a precursor or a large ligand, or was on Mo or a silicide.", "Against 9 binding energies of H, O and small molecules on Ru, Rh and Ir, derived from measurements, the mean absolute error was 0.33 eV (29% of the mean size) in rev-vdW-DF2, 0.49 (43%) in r²SCAN+rVV10, 0.33 (29%) in optB88-vdW and 0.29 (25%) in RPBE. In rev-vdW-DF2, all of them were too strong. RPBE's error is mostly that of NH₃ and two alkanes, which it binds too weakly or not at all. In rev-vdW-DF2, 7 differences between them of over 0.2 eV (0.61 on average) were 25% off, and 100% had the right sign. So rev-vdW-DF2 missed our pass mark (0.2 eV and 25%, with differences under 50% off and 85% right in sign). Trends between faces are barely tested. No measured case had a halogen, a precursor or a large ligand, or was on Mo or a compound."], "this_network": {"fragments": 69, "steps": {"with a saddle": 127, "with no saddle on their lowest proposed path": 2, "with an estimated top": 3, "left out for want of a value": 1}, "layers": 11, "left_out": ["CH3OH* → CH3* + OH*"]}, "how_steps_are_given": "Each functional's list is the reaction energy and the barrier (electronic, in eV), and log10 of the rate constant per second at 200, 300 and 400 °C. All are for the bare face, and count from reactants that lie apart, so crowding changes them. A rate is the constant times each reactant's coverage, and a landing's is for one site at its dose's pressure. The bonds and the prefactor are rev-vdW-DF2's, and the prefactor goes with the electronic barrier at 300 °C. The lists of fastest steps rank only scissions, chosen transfers and desorption, and not additions or most other reverse steps, which may be faster.", "cycle": {"simulation": "rev-vdW-DF2's at 325 °C", "outcome": "self-limited growth", "its last cycle's balance for each Pt atom, to two figures, without traces but with side reactions, which an endless supply of gas can make huge": "Pt(acac)2(g) + 3000 CH3OH(g) + 6.9 O2(g) → Pt(s) + 0.39 Hacac(g) + 6.4 CO2(g) + 39 HCHO(g) + 0.089 C2H2(g) + 2900 CO(g) + 5900 H2(g) + 2.7 H2O(g)", "route": "One closed route along that cycle's net flows, for one unit of Pt. Others run beside it, so its net reaction needn't be the balance. On balance this route takes up no CH3OH.", "net": {"reaction": "Pt(acac)2(g) + 6 O2(g) → Pt(s) + 6 CO2(g) + 4 CO(g) + 7 H2(g)", "electronic energy, and free energy at 200, 300 and 400 °C with each gas at 1 bar, in eV": {"rev-vdW-DF2": [-18.45, -26.21, -27.52, -28.84], "r²SCAN+rVV10": [-17.32, -25.08, -26.39, -27.72], "optB88-vdW": [-18.77, -26.53, -27.84, -29.16], "RPBE": [-19.11, -26.87, -28.18, -29.5]}, "agreement": "The functionals agree on the sign at 300 °C, where they differ by up to 1.79 eV, or 7% of its mean size.", "by_other_methods": {"about": "Enthalpy at 298 K, partly from measurement. The gases and the solid's free atoms are in each method, in Gaussians, with rev-vdW-DF2's vibrations. The atoms condense by their elements' measured enthalpies of sublimation (CRC Handbook, 2000), and a compound forms from its elements in rev-vdW-DF2. It has no spin–orbit coupling, whose lowering of a heavy atom would put deposition further downhill. No rate or simulation uses it. Against the tabulated enthalpies of 12 reductions of gaseous halides and oxides by H₂, the mean absolute error was 0.46 eV (20% of the mean size) in ωB97M-V, 0.55 (23%) in ωB97M(2) and 0.35 (15%) in CCSD(T). So ωB97M-V missed our pass mark (0.5 eV and 15%). On the 26 reactions by which the slabs' methods were checked, the mean absolute error was 0.72 eV (21% of the mean size) in ωB97M-V, 0.85 (25%) in ωB97M(2) and 0.32 (9.4%) in CCSD(T). On the 3 that burn ligands, the mean absolute error was 1.68 eV (2.7% of the mean size) in ωB97M-V, 1.68 (2.7%) in ωB97M(2) and 0.32 (2.1%) in CCSD(T) (on the 1 that gave a value). No scored case had Rh or Ir.", "enthalpy_at_25_°C_eV": {"CCSD(T)": -22.73, "ωB97M-V": -22.06, "ωB97M(2)": -22.07}}}, "doses": [{"dose": "Pt(acac)2", "sum": "Pt(acac)2(g) → Pt(s) + 4 CO(g) + 7 H2(g) + 6 C*", "steps": [{"step": "Pt(acac)2(g) → Pt(acac)2*", "rev-vdW-DF2": [-2.47, 0.0, 3.6, 3.6, 3.5], "r²SCAN+rVV10": [-3.2, 0.0, 3.6, 3.6, 3.5], "optB88-vdW": [-2.62, 0.0, 3.6, 3.6, 3.5], "RPBE": [0.64, 0.64, -11.1, -9.8, -8.8]}, {"step": "Pt(acac)2* → Pt(CH3C(O)CHC(CH2)O)(acac)* + H*", "rev-vdW-DF2": [-0.35, 0.69, 6.0, 7.0, 7.7], "r²SCAN+rVV10": [-0.57, 0.59, 7.0, 7.9, 8.5], "optB88-vdW": [-0.18, 0.86, 4.1, 5.5, 6.5], "RPBE": [0.06, 1.07, 1.9, 3.7, 4.9], "bonds_at_the_saddle": "C–H 1.46 Å", "log10_prefactor": 13.1}, {"step": "Pt(CH3C(O)CHC(CH2)O)(acac)* → Pt(acac)* + CH3C(O)CHC(CH2)O*", "note": "Its top is the highest of several saddles.", "rev-vdW-DF2": [0.57, 1.1, 4.0, 6.0, 7.4], "r²SCAN+rVV10": [0.66, 1.15, 3.4, 5.5, 7.0], "optB88-vdW": [0.58, 1.09, 4.1, 6.1, 7.5], "RPBE": [-0.47, 0.61, 9.2, 10.3, 11.1], "bonds_at_the_saddle": "Pt–O 3.10 Å", "log10_prefactor": 15.7}, {"step": "Pt(acac)* → Pt(CH3C(O)CHC(CH2)O)* + H*", "rev-vdW-DF2": [-0.24, 0.79, 4.6, 5.8, 6.6], "r²SCAN+rVV10": [-0.56, 0.58, 6.8, 7.6, 8.1], "optB88-vdW": [-0.11, 0.93, 3.1, 4.6, 5.6], "RPBE": [0.76, 1.76, -5.8, -2.8, -0.7], "bonds_at_the_saddle": "C–H 1.45 Å", "log10_prefactor": 12.7}, {"step": "Pt(CH3C(O)CHC(CH2)O)* → Pt* + CH3C(O)CHC(CH2)O*", "rev-vdW-DF2": [0.56, 0.97, 3.5, 5.2, 6.5], "r²SCAN+rVV10": [0.46, 1.0, 3.2, 5.0, 6.3], "optB88-vdW": [0.63, 1.0, 3.1, 5.0, 6.3], "RPBE": [0.55, 0.95, 3.7, 5.4, 6.6], "bonds_at_the_saddle": "Pt–O 3.02 Å", "log10_prefactor": 13.8}, {"step": "CH3C(O)CHC(CH2)O* → CH2C(O)CHC(CH2)O* + H*", "times": "2", "rev-vdW-DF2": [-0.08, 0.82, 5.0, 6.2, 7.1], "r²SCAN+rVV10": [-0.27, 0.74, 5.9, 7.0, 7.8], "optB88-vdW": [0.04, 0.94, 3.7, 5.2, 6.2], "RPBE": [0.34, 1.2, 0.9, 2.9, 4.3], "bonds_at_the_saddle": "C–H 1.45 Å", "log10_prefactor": 13.4}, {"step": "CH2C(O)CHC(CH2)O* → CH2C(O)CHC(CH)O* + H*", "times": "2", "rev-vdW-DF2": [0.14, 0.85, 5.7, 7.0, 8.0], "r²SCAN+rVV10": [0.17, 0.95, 4.7, 6.2, 7.4], "optB88-vdW": [0.23, 0.93, 4.9, 6.4, 7.5], "RPBE": [-0.01, 0.68, 7.5, 8.6, 9.4], "bonds_at_the_saddle": "C–H 1.53 Å", "log10_prefactor": 14.6}, {"step": "CH2C(O)CHC(CH)O* → CH2C(O)CHCO* + CH*", "times": "2", "rev-vdW-DF2": [-0.7, 0.82, 5.0, 6.4, 7.4], "r²SCAN+rVV10": [-0.83, 0.81, 5.1, 6.5, 7.5], "optB88-vdW": [-0.67, 0.91, 4.1, 5.6, 6.8], "RPBE": [-0.7, 0.93, 3.8, 5.4, 6.5], "bonds_at_the_saddle": "C–C 1.84 Å", "log10_prefactor": 13.6}, {"step": "CH2C(O)CHCO* → CH2C(CH)O* + CO*", "times": "2", "rev-vdW-DF2": [-0.48, 0.91, 5.0, 6.7, 7.9], "r²SCAN+rVV10": [-0.47, 1.04, 3.7, 5.6, 6.9], "optB88-vdW": [-0.45, 0.88, 5.4, 7.0, 8.1], "RPBE": [-0.73, 0.64, 7.9, 9.1, 9.9], "bonds_at_the_saddle": "C–C 2.17 Å", "log10_prefactor": 14.7}, {"step": "CH2C(CH)O* → CH2C(C)O* + H*", "times": "2", "rev-vdW-DF2": [-0.04, 0.49, 9.2, 9.9, 10.4], "r²SCAN+rVV10": [-0.17, 0.42, 10.0, 10.6, 11.0], "optB88-vdW": [0.06, 0.59, 8.1, 9.0, 9.6], "RPBE": [0.03, 0.58, 8.2, 9.1, 9.7], "bonds_at_the_saddle": "C–H 1.48 Å", "log10_prefactor": 14.2}, {"step": "CH2C(C)O* → CH2CO* + C*", "times": "2", "rev-vdW-DF2": [-0.34, 0.68, 6.0, 7.3, 8.1], "r²SCAN+rVV10": [-0.52, 0.62, 6.6, 7.7, 8.5], "optB88-vdW": [-0.31, 0.73, 5.4, 6.7, 7.7], "RPBE": [-0.22, 0.82, 4.5, 6.0, 7.1], "bonds_at_the_saddle": "C–C 1.99 Å", "log10_prefactor": 13.2}, {"step": "CH2CO* → CHCO* + H*", "times": "2", "rev-vdW-DF2": [-0.06, 0.71, 6.5, 7.6, 8.4], "r²SCAN+rVV10": [-0.18, 0.64, 7.2, 8.2, 8.9], "optB88-vdW": [0.07, 0.83, 5.2, 6.5, 7.5], "RPBE": [0.08, 0.85, 5.0, 6.4, 7.4], "bonds_at_the_saddle": "C–H 1.49 Å", "log10_prefactor": 13.8}, {"step": "CHCO* → CO* + CH*", "times": "2", "rev-vdW-DF2": [-1.0, 0.75, 6.0, 7.4, 8.3], "r²SCAN+rVV10": [-1.16, 0.69, 6.7, 7.9, 8.8], "optB88-vdW": [-0.95, 0.79, 5.6, 7.0, 8.0], "RPBE": [-0.95, 0.76, 5.9, 7.3, 8.2], "bonds_at_the_saddle": "C–C 1.87 Å", "log10_prefactor": 13.9}, {"step": "CO* → CO(g)", "times": "4", "rev-vdW-DF2": [1.92, 1.92, -3.7, -0.2, 2.2], "r²SCAN+rVV10": [2.15, 2.15, -6.1, -2.2, 0.5], "optB88-vdW": [1.82, 1.82, -2.6, 0.7, 2.9], "RPBE": [1.41, 1.41, 1.8, 4.3, 6.0], "log10_prefactor": 16.7}, {"step": "CH* → C* + H*", "times": "4", "rev-vdW-DF2": [0.46, 1.2, 1.6, 3.6, 5.1], "r²SCAN+rVV10": [0.29, 1.1, 2.6, 4.5, 5.8], "optB88-vdW": [0.55, 1.3, 0.5, 2.8, 4.4], "RPBE": [0.61, 1.36, -0.1, 2.2, 3.9], "bonds_at_the_saddle": "C–H 1.54 Å", "log10_prefactor": 14.2}, {"step": "2 H* → H2*, with no saddle by assumption", "times": "7", "note": "Many starts of H2* fell apart as they relaxed on the learned potential PET-MAD, so the simulation lets it split and rejoin with no saddle, beside any path that has one. DFT didn't test that.", "reaction_energy_eV": {"rev-vdW-DF2": 0.86, "r²SCAN+rVV10": 1.13, "optB88-vdW": 0.69, "RPBE": 0.65}}, {"step": "H2* → H2(g)", "times": "7", "rev-vdW-DF2": [0.06, 0.06, 11.6, 11.6, 11.5], "r²SCAN+rVV10": [0.08, 0.08, 11.4, 11.4, 11.3], "optB88-vdW": [0.07, 0.07, 11.5, 11.5, 11.4], "RPBE": [-0.04, 0.0, 12.7, 12.4, 12.3], "log10_prefactor": 12.1}, {"step": "Pt* → Pt(s)", "reaction_energy_eV": {"rev-vdW-DF2": -1.16, "r²SCAN+rVV10": -1.13, "optB88-vdW": -1.11, "RPBE": -1.03}}]}, {"dose": "O2", "sum": "6 O2(g) + 6 C* → 6 CO2(g)", "steps": [{"step": "O2(g) → O2*", "times": "6", "rev-vdW-DF2": [-0.86, 0.0, 5.2, 5.1, 5.1], "r²SCAN+rVV10": [-0.94, 0.0, 5.2, 5.1, 5.1], "optB88-vdW": [-0.85, 0.0, 5.2, 5.1, 5.1], "RPBE": [-0.02, 0.0, 1.0, 1.2, 1.3]}, {"step": "O2* → 2 O*", "times": "6", "rev-vdW-DF2": [-1.83, 0.33, 9.8, 10.4, 10.8], "r²SCAN+rVV10": [-2.08, 0.36, 9.6, 10.2, 10.7], "optB88-vdW": [-1.83, 0.32, 9.9, 10.5, 10.9], "RPBE": [-1.62, 0.35, 9.6, 10.3, 10.7], "bonds_at_the_saddle": "O–O 2.05 Å", "log10_prefactor": 13.4}, {"step": "C* + O* → CO*", "times": "6", "rev-vdW-DF2": [-1.74, 1.81, -5.8, -2.5, -0.1], "r²SCAN+rVV10": [-1.47, 2.07, -8.6, -4.8, -2.1], "optB88-vdW": [-1.81, 1.81, -5.9, -2.5, -0.2], "RPBE": [-2.13, 1.73, -4.9, -1.8, 0.5], "bonds_at_the_saddle": "C–O 1.90 Å", "log10_prefactor": 13.4}, {"step": "CO* + O* → CO2*", "times": "6", "rev-vdW-DF2": [-0.09, 1.02, 2.1, 4.0, 5.4], "r²SCAN+rVV10": [0.17, 1.14, 0.8, 3.0, 4.5], "optB88-vdW": [-0.21, 0.98, 2.5, 4.4, 5.7], "RPBE": [-0.72, 0.95, 2.9, 4.7, 6.0], "bonds_at_the_saddle": "O–C 1.96 Å", "log10_prefactor": 13.0}, {"step": "CO2* → CO2(g)", "times": "6", "rev-vdW-DF2": [0.17, 0.17, 12.3, 12.5, 12.6], "r²SCAN+rVV10": [0.26, 0.26, 11.4, 11.7, 11.9], "optB88-vdW": [0.23, 0.23, 11.7, 12.0, 12.2], "RPBE": [-0.1, 0.0, 13.0, 13.1, 13.1], "log10_prefactor": 14.0}]}]}, "competing_reactions": {"fastest_steps_of_each_reactant_and_ligand": {"Pt(acac)2*": [{"step": "Pt(acac)2* → Pt(CH3C(O)CHC(CH2)O)(acac)* + H*", "values": "as above"}, {"step": "Pt(acac)2* → Pt(acac)* + acac*", "note": "Its top is the highest of several saddles.", "rev-vdW-DF2": [0.47, 1.03, 4.3, 6.1, 7.5], "r²SCAN+rVV10": [0.54, 1.06, 3.9, 5.8, 7.2], "optB88-vdW": [0.58, 1.06, 4.0, 5.9, 7.3], "RPBE": [-0.31, 0.65, 8.4, 9.5, 10.3], "bonds_at_the_saddle": "Pt–O 3.32 Å", "log10_prefactor": 15.2}, {"step": "Pt(acac)2* + O* → Pt(CH3C(O)CHC(CH2)O)(acac)* + OH*", "rev-vdW-DF2": [-0.33, 0.86, 4.3, 5.7, 6.7], "r²SCAN+rVV10": [-0.42, 0.89, 3.9, 5.4, 6.5], "optB88-vdW": [-0.22, 0.89, 4.0, 5.5, 6.5], "RPBE": [-0.05, 0.92, 3.6, 5.2, 6.2], "bonds_at_the_saddle": "C–H 1.57 Å, H–O 1.09 Å", "log10_prefactor": 13.3}, {"step": "Pt(acac)2* → Pt(acac)2(g)", "rev-vdW-DF2": [2.47, 2.47, -5.4, -0.9, 2.2], "r²SCAN+rVV10": [3.2, 3.2, -13.3, -7.4, -3.3], "optB88-vdW": [2.62, 2.62, -7.1, -2.2, 1.1], "RPBE": [-0.64, 0.0, 13.0, 13.1, 13.1], "log10_prefactor": 20.8}], "O2*": [{"step": "O2* → 2 O*", "values": "as above"}, {"step": "O2* → O2(g)", "rev-vdW-DF2": [0.86, 0.86, 8.1, 9.6, 10.6], "r²SCAN+rVV10": [0.94, 0.94, 7.3, 8.9, 10.1], "optB88-vdW": [0.85, 0.85, 8.3, 9.8, 10.8], "RPBE": [0.02, 0.02, 13.0, 13.1, 13.1], "log10_prefactor": 17.2}], "CH3OH*": [{"step": "CH3OH* → CH3OH(g)", "rev-vdW-DF2": [0.57, 0.57, 10.5, 11.4, 11.9], "r²SCAN+rVV10": [0.74, 0.74, 8.7, 9.9, 10.7], "optB88-vdW": [0.61, 0.61, 10.1, 11.1, 11.7], "RPBE": [-0.06, 0.0, 13.0, 13.1, 13.1], "log10_prefactor": 16.4}, {"step": "acac* + CH3OH* → Hacac* + CH3O*", "rev-vdW-DF2": [0.2, 0.2, 9.8, 10.2, 10.5], "r²SCAN+rVV10": [0.09, 0.24, 10.7, 10.9, 11.0], "optB88-vdW": [0.26, 0.26, 9.2, 9.7, 10.0], "RPBE": [0.55, 0.55, 6.1, 7.1, 7.8], "bonds_at_the_saddle": "O–H 1.22 Å, O–H 1.22 Å", "log10_prefactor": 12.0}, {"step": "CH3OH* → CH2OH* + H*", "rev-vdW-DF2": [-0.27, 0.64, 7.4, 8.4, 9.0], "r²SCAN+rVV10": [-0.37, 0.63, 7.5, 8.4, 9.1], "optB88-vdW": [-0.17, 0.73, 6.4, 7.5, 8.3], "RPBE": [-0.14, 0.71, 6.6, 7.7, 8.4], "bonds_at_the_saddle": "C–H 1.53 Å", "log10_prefactor": 13.9}], "acac*": [{"step": "acac* + CH3OH* → Hacac* + CH3O*", "values": "as above"}, {"step": "acac* → CH3C(O)CHC(CH2)O* + H*", "rev-vdW-DF2": [-0.26, 0.74, 6.9, 8.1, 8.9], "r²SCAN+rVV10": [-0.45, 0.66, 7.8, 8.8, 9.5], "optB88-vdW": [-0.17, 0.82, 6.1, 7.4, 8.3], "RPBE": [-0.11, 0.92, 5.0, 6.5, 7.5], "bonds_at_the_saddle": "C–H 1.43 Å", "log10_prefactor": 14.5}, {"step": "acac* + O* → CH3C(O)CHC(CH2)O* + OH*", "rev-vdW-DF2": [-0.23, 0.92, 4.2, 5.7, 6.8], "r²SCAN+rVV10": [-0.3, 0.97, 3.6, 5.3, 6.4], "optB88-vdW": [-0.21, 0.91, 4.3, 5.8, 6.9], "RPBE": [-0.21, 0.9, 4.4, 5.9, 7.0], "bonds_at_the_saddle": "C–H 1.59 Å, H–O 1.10 Å", "log10_prefactor": 13.8}]}, "the_precursor_alone": {"about": "One dose and purge of the precursor on the clean face at 400 °C, in rev-vdW-DF2's simulation.", "gases_given_off_less_taken_up_per_nm2": {"H2(g)": 4.8, "CO(g)": 3.0, "Pt(acac)2(g)": -0.98, "Hacac(g)": 0.47, "C2H2(g)": 0.12}, "left_on_each_nm2": {"C*": 3.9, "C2*": 0.11}, "one_of_its_routes": "Pt(acac)2(g) → Pt(s) + 7/4 Hacac(g) + 1/2 CO(g) + 3/4 C*", "steps": [{"step": "Pt(acac)2(g) → Pt(acac)2*", "values": "as above"}, {"step": "Pt(acac)2* → Pt(CH3C(O)CHC(CH2)O)(acac)* + H*", "times": "1/4", "values": "as above"}, {"step": "Pt(CH3C(O)CHC(CH2)O)(acac)* → Pt(acac)* + CH3C(O)CHC(CH2)O*", "times": "1/4", "values": "as above"}, {"step": "Pt(acac)2* → Pt(acac)* + acac*", "times": "3/4", "values": "as above"}, {"step": "Pt(acac)* → Pt* + acac*", "rev-vdW-DF2": [0.57, 0.83, 4.2, 5.7, 6.7], "r²SCAN+rVV10": [0.36, 0.67, 5.9, 7.1, 7.9], "optB88-vdW": [0.7, 0.85, 3.9, 5.5, 6.5], "RPBE": [1.42, 1.49, -3.0, -0.4, 1.5], "bonds_at_the_saddle": "Pt–O 3.33 Å", "log10_prefactor": 12.9}, {"step": "CH3C(O)CHC(CH2)O* → CH2C(O)CHC(CH2)O* + H*", "times": "1/4", "values": "as above"}, {"step": "CH2C(O)CHC(CH2)O* → CH2C(O)CHC(CH)O* + H*", "times": "1/4", "values": "as above"}, {"step": "CH2C(O)CHC(CH)O* → CH2C(O)CHCO* + CH*", "times": "1/4", "values": "as above"}, {"step": "CH2C(O)CHCO* → CH2C(CH)O* + CO*", "times": "1/4", "values": "as above"}, {"step": "CH2C(CH)O* → CH2C(C)O* + H*", "times": "1/4", "values": "as above"}, {"step": "CH2C(C)O* → CH2CO* + C*", "times": "1/4", "values": "as above"}, {"step": "CH2CO* → CHCO* + H*", "times": "1/4", "values": "as above"}, {"step": "CHCO* → CO* + CH*", "times": "1/4", "values": "as above"}, {"step": "CO* → CO(g)", "times": "1/2", "values": "as above"}, {"step": "CH* → C* + H*", "times": "1/2", "values": "as above"}, {"step": "acac* + H* → Hacac*", "times": "7/4", "rev-vdW-DF2": [-0.29, 0.36, 10.2, 10.9, 11.4], "r²SCAN+rVV10": [-0.18, 0.54, 8.2, 9.3, 10.0], "optB88-vdW": [-0.33, 0.27, 11.2, 11.7, 12.0], "RPBE": [-0.3, 0.14, 12.5, 12.8, 13.0], "bonds_at_the_saddle": "O–H 1.31 Å", "log10_prefactor": 14.0}, {"step": "Hacac* → Hacac(g)", "times": "7/4", "rev-vdW-DF2": [1.22, 1.22, 6.8, 8.9, 10.4], "r²SCAN+rVV10": [1.67, 1.67, 2.0, 5.0, 7.0], "optB88-vdW": [1.22, 1.22, 6.8, 8.9, 10.4], "RPBE": [-0.52, 0.0, 13.0, 13.1, 13.1], "log10_prefactor": 19.6}, {"step": "Pt* → Pt(s)", "values": "as above"}]}, "by_thermodynamics": {"about": "Each reactant's most favourable overall reaction by itself or with the film, whatever its rate, among the calculated solids and this network's gases, by rev-vdW-DF2's free energy at 300 °C.", "Pt(acac)2": {"reaction": "Pt(acac)2(g) → Pt(s) + 9/2 C(s) + 2 CO2(g) + 7/2 CH4(g)", "electronic energy, and free energy at 200, 300 and 400 °C with each gas at 1 bar, in eV": {"rev-vdW-DF2": [-3.86, -6.95, -7.52, -8.09], "r²SCAN+rVV10": [-3.88, -6.97, -7.55, -8.11], "optB88-vdW": [-3.83, -6.92, -7.5, -8.06], "RPBE": [-3.96, -7.05, -7.63, -8.19]}, "agreement": "The functionals agree on the sign at 300 °C, where they differ by up to 0.13 eV, or 2% of its mean size."}, "O2": {"reaction": "3/2 Pt(s) + O2(g) → 1/2 Pt3O4(s)", "electronic energy, and free energy at 200, 300 and 400 °C with each gas at 1 bar, in eV": {"rev-vdW-DF2": [-1.89, -0.94, -0.76, -0.57], "r²SCAN+rVV10": [-2.03, -1.09, -0.9, -0.72], "optB88-vdW": [-2.13, -1.19, -1.0, -0.82], "RPBE": [-1.02, -0.08, 0.11, 0.29]}, "agreement": "The functionals disagree on the sign at 300 °C, where they differ by up to 1.11 eV, or 160% of its mean size."}, "CH3OH": {"reaction": "CH3OH(g) → 1/4 CO2(g) + 3/4 CH4(g) + 1/2 H2O(g)", "electronic energy, and free energy at 200, 300 and 400 °C with each gas at 1 bar, in eV": {"rev-vdW-DF2": [-0.68, -0.99, -1.04, -1.09], "r²SCAN+rVV10": [-0.7, -1.01, -1.06, -1.11], "optB88-vdW": [-0.68, -0.99, -1.04, -1.1], "RPBE": [-0.78, -1.09, -1.15, -1.2]}, "agreement": "The functionals agree on the sign at 300 °C, where they differ by up to 0.11 eV, or 10% of its mean size."}}, "decomposition_in_the_gas": {"method": "Single points in Gaussian bases in our DFT code, on PBE0-D3(BJ) structures, for the single steps that a search with the learned potential OrbMol-v2 found likeliest. Saddles have transition-state theory's rates, and bonds that break without one a ceiling, from rejoining at every collision. The rates are for 10 Pa of the vapour in 100 Pa of N2, and are forward ones alone, so less is lost where the products rejoin. Surfaces, chains and routes of several steps aren't counted, and can be far faster. Against 5 measured rates of silanes' and aluminium alkyls' eliminations at high pressure, the rates were off by a mean factor of 18.1 in ωB97M-V, 19.8 in PBE0-D3(BJ) and 86.0 in r²SCAN-D4. As free-energy barriers, in ωB97M-V, 8 differences between them of over 0.2 eV (0.68 on average) were 29% off, and 100% had the right sign. So ωB97M-V missed our pass mark (tenfold, with differences under 50% off and 85% right in sign). No transition metal's rate was checked, nor the slowing at low pressure. These rates aren't in the simulation.", "Pt(acac)2": {"fastest_at_400_°C": "Pt(acac)2 → Pt(acac)(CH3) + CH3C(O)CHCO", "log10 of a ceiling on the calculated channels' forward rate per second at 200, 300 and 400 °C": {"ωB97M-V": [-11.1, -5.2, -1.1], "PBE0-D3(BJ)": [-12.0, -6.0, -1.7], "r²SCAN-D4": [-11.6, -5.7, -1.6], "ωB97M(2)": [-12.4, -6.3, -2.0], "CCSD(T)": [-11.7, -5.7, -1.5]}}, "O2": {"fastest_at_400_°C": "O2 → 2 O", "log10 of a ceiling on the calculated channels' forward rate per second at 200, 300 and 400 °C": {"ωB97M-V": [-48.3, -38.7, -32.0], "PBE0-D3(BJ)": [-49.1, -39.4, -32.5], "r²SCAN-D4": [-51.4, -41.2, -34.1], "ωB97M(2)": [-47.9, -38.4, -31.7], "CCSD(T)": [-45.8, -36.6, -30.2]}}, "CH3OH": {"fastest_at_400_°C": "CH3OH → CH3 + OH", "log10 of a ceiling on the calculated channels' forward rate per second at 200, 300 and 400 °C": {"ωB97M-V": [-27.2, -20.1, -15.0], "PBE0-D3(BJ)": [-26.3, -19.3, -14.4], "r²SCAN-D4": [-24.5, -17.9, -13.2], "ωB97M(2)": [-27.5, -20.3, -15.2], "CCSD(T)": [-26.8, -19.7, -14.8]}}}}, "simulated_growth": {"about": "Simulated every 25 °C. Growth is the metal's atoms a nm² in the last cycle, and counts from 0.15. It's unlimited, as in chemical vapour deposition, if it's over 30 or if a dose of the precursor by itself still deposits over a quarter as much after 200 to 1,900 s of it, on the shared steps, which lack any traps or routes that this cycle's add. That deposit may then still be changing, by tenfold or more. What one reactant deposits otherwise is named at about that share, and etching is a net loss of the metal. Such rates assume an endless supply of gas. Self-limited growth needn't be saturated, since the cycle may clear the residues that stop a reactant by itself. A window is where growth is self-limited, the metal's share of the deposit is within 9 at.% of the film's, the precursor doesn't go on depositing with its residues, and no foreign solid is named. One is named only if it's favoured at the end of every dose (in unlimited growth, of the precursor's), among the elements and the incomplete set of compounds, nearly all binary, that were calculated. The face also has to hold over one atom a nm² of each of its foreign elements, even if only in whole ligands, so a solid may be favoured within a window too. Of several, the one that gains most for each of its atoms is named, though another may be more stable. All four functionals put every checked deposition from a halide, a carbonyl or RuO4 too far uphill, by about half of its enthalpy's mean size, so a lack of growth, or etching, may be false even where they agree.", "doubt": "Its outcome depends on steps whose tops weren't found. The precursor's carbon has no sink in the model's main runs, so any that stays shuts the face, and limits the growth by assumption. A lack of deposition by the precursor alone, or a window's upper end, is therefore no sign that it's stable. In the other limit, if its carbon can also become graphite with no barrier, which may be too easy, the precursor alone first goes on depositing at 175 °C in rev-vdW-DF2. Only bare C atoms and chains become graphite, so any other fragments can jam the face, and delay that by over 100 K. PtO2 leaves as fast as its vapour pressure in the model allows at 450 to 500 °C in optB88-vdW. That rate is an upper bound, and the pressure can be several powers of ten off, so any etching, onset or end of growth there is unsure. Up to 400 °C the film is etched as PtO2 in only some functionals (300 to 400 °C in RPBE), so that may be their error. At 300 °C that gas's vapour pressure is about 1e-11 Pa in rev-vdW-DF2, 1e-18 Pa in r²SCAN+rVV10, 1e-12 Pa in optB88-vdW and 1e2 Pa in RPBE.", "rev-vdW-DF2": {"outcomes": {"50 to 125 °C": "no growth of Pt, with solid C favoured", "150 to 225 °C": "self-limited growth, with solid C favoured", "250 to 525 °C": "self-limited growth", "550 °C": "no growth of Pt", "575 to 650 °C": "etching"}, "°C": [100, 150, 200, 250, 300, 350, 400], "Pt in a cycle": [0.046, 0.29, 1.0, 1.8, 1.7, 1.3, 0.97], "Pt from the precursor alone, with no sink for its carbon": [0, 0, 0, 0, 0, 0.0062, 0.0076], "Pt from the precursor alone, if its residues can form solids, and its carbon graphite, with no barrier": [0, 0.097, 10, 140, 1400, 9400, 38000], "C left in broken ligands by its first dose": [14, 10, 8.2, 9.2, 8.1, 5.5, 4.2], "at_125_°C_where_the_cycles_give_no_growth": {"left_on_each_nm2": {"CO*": 2.7, "CH*": 2.7, "CCO*": 0.19}, "most_limiting_step": "CO* → CO(g), in the dose and purge of CH3OH. Its barrier on the bare face is 1.92 eV. Made ten times faster both ways, it raises the growth a few cycles later from 0.089 to 0.19, the most of 45 tried that pile up no residue. Over the last 20 of 200 more cycles the mean growth is 0.18 with that haste, and 0.089 without."}}, "r²SCAN+rVV10": {"outcomes": {"50 to 125 °C": "no growth of Pt, with solid C favoured", "150 to 300 °C": "self-limited growth, with solid C favoured", "325 to 650 °C": "self-limited growth"}, "°C": [100, 150, 200, 250, 300, 350, 400], "Pt in a cycle": [0.0078, 0.22, 1.1, 1.4, 1.6, 1.7, 1.5], "Pt from the precursor alone, with no sink for its carbon": [0, 0, 0, 0, 0, 0.046, 0.16], "Pt from the precursor alone, if its residues can form solids, and its carbon graphite, with no barrier": [0, 0.28, 4.6, 66, 580, 3700, 17000], "C left in broken ligands by its first dose": [14, 14, 8.9, 11, 11, 9.6, 6.6], "at_125_°C_where_the_cycles_give_no_growth": {"left_on_each_nm2": {"O*": 5.0, "CH2C*": 1.8, "CH*": 1.3, "CC(O)CHC(O)O*": 1.2}, "most_limiting_step": "OH* + C* → COH*, in the dose and purge of O2. Its barrier on the bare face is 0.84 eV. Made ten times faster both ways, it raises the growth a few cycles later from 0.088 to 0.15, the most of 38 tried that pile up no residue. Over the last 20 of 200 more cycles the mean growth is 0.14 with that haste, and 0.087 without."}}, "optB88-vdW": {"outcomes": {"50 to 100 °C": "no growth of Pt, with solid C favoured", "125 to 200 °C": "self-limited growth, with solid C favoured", "225 to 350 °C": "self-limited growth", "375 to 525 °C": "unlimited growth, with solid C favoured", "550 to 650 °C": "etching"}, "°C": [100, 150, 200, 250, 300, 350, 400], "Pt in a cycle": [0.086, 1.3, 3.0, 4.8, 4.8, 4.0, 3.7], "Pt from the precursor alone, with no sink for its carbon": [0, 0.0085, 0, 0, 0.048, 0.55, 1.2], "Pt from the precursor alone, if its residues can form solids, and its carbon graphite, with no barrier": [0, 0.018, 0.24, 39, 320, 6200, 60000], "C left in broken ligands by its first dose": [15, 14, 8.6, 9.8, 9.4, 6.2, 4.0], "at_100_°C_where_the_cycles_give_no_growth": {"left_on_each_nm2": {"O*": 3.3, "CH*": 2.9, "CH2C(O)CHC(CH)O*": 0.91, "CHCHO*": 0.17}, "most_limiting_step": "CH* + OH* → CHOH*, in the dose and purge of O2. Its barrier on the bare face is 0.84 eV. Made ten times faster both ways, it raises the growth a few cycles later from 0.086 to 0.26, the most of 49 tried that pile up no residue. Over the last 20 of 200 more cycles the mean growth is 0.26 with that haste, and 0.086 without."}}, "RPBE": {"outcomes": {"50 to 275 °C": "no growth of Pt", "300 to 650 °C": "etching"}, "°C": [100, 150, 200, 250, 300, 350, 400], "Pt in a cycle": [0, 0, 0, -0.037, -0.25, -1.1, -3.1], "Pt from the precursor alone, with no sink for its carbon": [0, 0, 0, 0, 0, 0, 0], "Pt from the precursor alone, if its residues can form solids, and its carbon graphite, with no barrier": [0, 0, 0, 0, 0, 0, 0], "C left in broken ligands by its first dose": [0, 0, 0, 0, 0, 0, 0], "at_275_°C_where_the_cycles_give_no_growth": {"left_on_each_nm2": {"O*": 2.3}}}, "rev-vdW-DF2, if every adsorbate crowds every other": {"50 to 125 °C": "no growth of Pt, with solid C favoured", "150 to 175 °C": "self-limited growth, with solid C favoured", "200 to 225 °C": "no growth of Pt, with solid Pt3O4 favoured", "250 to 525 °C": "self-limited growth", "550 °C": "no growth of Pt", "575 to 650 °C": "etching"}}, "one_simulated_cycle": {"about": "Cycle 3 of rev-vdW-DF2's simulation at 325 °C, on each nm². Only the largest amounts are given.", "doses": [{"dose": "Pt(acac)2", "gases_given_off_less_taken_up": {"H2(g)": 5.8, "CO(g)": 4.8, "Pt(acac)2(g)": -1.5, "Hacac(g)": 0.57, "C2H2(g)": 0.13}, "left_after_its_purge": {"C*": 2.1, "CH2C*": 1.7, "CHC*": 0.48, "CH*": 0.27}}, {"dose": "O2", "gases_given_off_less_taken_up": {"O2(g)": -10, "CO2(g)": 6.9, "H2O(g)": 2.1, "H2(g)": 0.031, "CO(g)": 0.011}, "left_after_its_purge": {"O*": 4.5}}, {"dose": "CH3OH", "gases_given_off_less_taken_up": {"H2(g)": 8800, "CH3OH(g)": -4400, "CO(g)": 4400, "HCHO(g)": 57, "CO2(g)": 2.6, "H2O(g)": 1.9}, "left_after_its_purge": {}}]}, "simulated_window_up_to_400_°C": {"rev-vdW-DF2": "250 to 400 °C", "r²SCAN+rVV10": "325 to 400 °C", "optB88-vdW": "225 to 350 °C", "RPBE": "none", "agreement": "The functionals disagree on whether there is one.", "rev-vdW-DF2, if every adsorbate crowds every other": "250 to 400 °C", "rev-vdW-DF2, if the steps whose tops weren't found have no barrier": "none", "what the precursor's own deposition leaves of each window if its carbon can also become graphite with no barrier": {"rev-vdW-DF2": "none", "r²SCAN+rVV10": "none", "optB88-vdW": "none"}, "caveat": "Within rev-vdW-DF2's window, a long dose of the precursor by itself favours solid C. It might go on decomposing on that solid, which the model can't show, so a real window may end far lower.", "solids_within_a_cycle": "At 325 °C rev-vdW-DF2 favours solid C after Pt(acac)2, by 1.12 eV an atom; and Pt3O4 after O2, by 0.10 eV an atom; and C after CH3OH, by 0.09 eV an atom. The model keeps such atoms on top, for another dose to remove, so a real film may be less pure, or that solid.", "self-limited growth, without the window's other conditions": {"rev-vdW-DF2": "150 to 400 °C", "r²SCAN+rVV10": "150 to 400 °C", "optB88-vdW": "125 to 350 °C", "RPBE": "none"}}}